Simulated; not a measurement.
{"formula": "CeO2", "space_group": "Fm-3m", "property": "the elastic constants, and the bulk, shear and Young's moduli", "method": {"name": "small strains, starting from the crystal as relaxed in revPBE+D3", "program": "our DFT code", "run_in": "revPBE+D3", "as_run": ["Our DFT code strained the relaxed crystal, in revPBE+D3."], "in_general": "The cell is strained slightly along each independent direction, its atoms are relaxed, and the elastic constants are read from the stresses, in the ground state's own method and magnetic order. The moduli are Hill's means for a dense polycrystal at 0 K. They say how a perfect crystal gives at first, and nothing of when it yields or breaks. Our DFT code, VASP or ABINIT gives the forces and stresses, and our own scripts fit the constants to them. Outside our DFT code they also relax the atoms, and they correct VASP's stress for its cutoff."}, "notes": ["Our DFT code strained the relaxed crystal, in revPBE+D3."], "values": {"bulk_modulus_in_GPa": 177, "shear_modulus_in_GPa": 73, "Young's_modulus_in_GPa": 193}, "structure": {"cell": {"a": 5.434}, "sites": [["Ce", "4a", 0, 0, 0], ["O", "8c", 0.25, 0.25, 0.25]], "relaxed_in": "revPBE+D3", "starting_structure": "a measured one from the Crystallography Open Database"}, "notes_on_the_results": {"notes": ["Elastic constants in GPa (atoms relaxed under strains of about 1%): C₁₁ = 338, C₁₂ = 97.1, C₄₄ = 52.0.", "A polycrystal, by Hill's mean: bulk modulus 177 GPa, shear modulus 73.3 GPa, Young's modulus 193 GPa, Poisson's ratio 0.32."]}, "run_times": {"this_calculation": ["Our DFT code, revPBE+D3 relaxation in a fixed cell for the elastic constants, 2 runs (3 atoms, 432 k-points, 3 steps): 4 to 13 s each on 4 vCPUs (Intel Xeon)."]}}